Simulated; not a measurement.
{"formula": "CaMgPd2Ga2", "space_group": "P-3m1", "property": "relaxed structure and formation energy", "method": {"name": "r²SCAN", "program": "dft", "known_error": "On alloys and other crystals with few anions or none in our tests, it missed measured formation enthalpies by 0.05 eV per atom and volumes by 1.5% on average. Its competing phases and elements may have used any of our builds. Put on one zero, their energies agreed within 0.13 meV per atom in nine of ten, but about one magnetic run in fifty ended in another state."}, "notes": ["A learned potential took the relaxation's first steps, and DFT finished it. No distortion of lower symmetry was looked for, except any that an order of spins or orbitals brings, so the crystal may be unstable against one.", "The hull is built from a list of measured and predicted phases of these elements, in the same method. Most of those were relaxed by a learned potential and then loosely by DFT, which in a few left the potential's cell as it was.", "In our tests the cohesive energies of 22 transition metals missed by 0.4 eV per atom on average, and a compound carries its elements' errors in proportion.", "The states at the Fermi level are averaged over about 0.1 eV.", "Our list of phases has no other structure of this formula, so none was compared."], "structure": {"cell": {"a": 4.367, "c": 6.927}, "sites": [["Ca", "1a", 0, 0, 0], ["Mg", "1b", 0, 0, 0.5], ["Pd", "2d", "1/3", "2/3", 0.3198], ["Ga", "2d", "1/3", "2/3", 0.7086]], "relaxed_in": "r²SCAN", "before_relaxation": {"source": "a calculated one from the Alexandria database", "space_group": "P-3m1", "cell": {"a": 4.393, "c": 7.004}, "sites": [["Ca", "1a", 0, 0, 0], ["Mg", "1b", 0, 0, 0.5], ["Pd", "2d", "1/3", "2/3", 0.3209], ["Ga", "2d", "1/3", "2/3", 0.7144]]}}, "values": {"formation_energy_eV_per_atom": -0.701, "energy_above_hull_meV_per_atom": 11, "cohesive_energy_eV_per_atom": 3.65, "band_gap_eV": 0.0, "states_at_fermi_level_per_eV_per_atom": 0.37, "unenhanced_sommerfeld_coefficient_mJ_per_K2_per_mol_of_atoms": 0.87, "density_g_per_cm3": 6.05, "volume_Å3_per_atom": 19.06, "magnetic_order": "none", "dimensions_of_bonding": 3, "is_polar": false, "nearest_neighbours_Å": {"Pd–Ga": 2.53, "Mg–Pd": 2.81, "Ca–Ga": 3.23}, "neighbours": {"Ca": "6 Ga at 3.23 Å, 6 Pd at 3.36 Å and 2 Mg at 3.46 Å", "Mg": "6 Pd at 2.81 Å, 6 Ga at 2.91 Å and 2 Ca at 3.46 Å", "Pd": "4 Ga (3 at 2.53 and 1 at 2.69 Å), 3 Mg at 2.81 Å and 3 Ca at 3.36 Å", "Ga": "4 Pd (3 at 2.53 and 1 at 2.69 Å), 3 Mg at 2.91 Å and 3 Ca at 3.23 Å"}, "shortest_distances_of_other_pairs_Å": {"Pd–Pd": 3.55, "Ga–Ga": 3.84}, "lowest_mixture_of_other_formulas": [{"formula": "CaGa2", "space_group": "P6_3/mmc", "share_of_atoms": 0.333, "formation_energy_eV_per_atom": -0.601, "structure_is_from": "the Materials Project"}, {"formula": "MgPd", "space_group": "Pm-3m", "share_of_atoms": 0.333, "formation_energy_eV_per_atom": -0.717, "structure_is_from": "the Materials Project"}, {"formula": "CaPd3Ga2", "space_group": "Imma", "share_of_atoms": 0.333, "formation_energy_eV_per_atom": -0.818, "structure_is_from": "our own calculations"}], "energy_above_that_mixture_meV_per_atom": 11}, "notes_on_the_results": {"notes": ["The formation energy is relative to fcc Ca, hcp Mg, fcc Pd (ferromagnetic in r²SCAN, unlike the real metal; the moments lower that metal by about 10 meV per Pd atom) and α-Ga.", "No lower state came from starting with parallel spins."]}, "run_times": {"relaxation_and_ground_state": ["The learned potential PET-MAD, first guess at the structure, which DFT may not use (6 atoms): 13 s on 4 vCPUs (AMD EPYC).", "r²SCAN single point, 5 runs (6 atoms): from 7 s (320 k-points, light settings) to 11 s (320 k-points, spin-polarised, light settings) on 4 vCPUs (AMD EPYC), summing to 46 s.", "r²SCAN relaxation (6 atoms, 450 k-points, 5 steps): 16 s on 4 vCPUs (AMD EPYC).", "r²SCAN relaxation (6 atoms, 847 k-points, 4 steps): 8 s on 16 vCPUs (AMD EPYC).", "r²SCAN single point with band energies (6 atoms, 450 k-points, bands at 254 k-points): 26 s on 4 vCPUs (AMD EPYC).", "Together these used 8.9 vCPU-minutes."]}}